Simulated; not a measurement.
{"formula": "Mg6ZnVO8", "space_group": "P4/mmm", "property": "infrared spectrum", "method": {"name": "r²SCAN+U (U = 1 eV on V), from the harmonic vibrations at Γ and the Born charges, with those charges from Berry phases, and with the electronic permittivity in HSE06", "program": "dft", "known_error": "In our tests of r²SCAN on 200 measured infrared and Raman lines of 41 crystals, half of the frequencies were within 1.6% and nine in ten within 7%, soft ones worst, but no intensity was compared with a measurement; none of those tests was on a magnet."}, "notes": ["In our tests HSE06's electronic permittivity was 5% below the measured one in MnO, and 7 to 25% below PBEsol+U's in four oxides.", "By symmetry, the optical modes are 3A1g + B1g + 4Eg, seen in Raman spectra alone; 8A2u + 11Eu, seen in infrared spectra alone; and 3B2u, seen in neither.", "Only a few kinds of bond are examined in naming a mode's motion, so it may also stretch others.", "The lines are at their harmonic, transverse frequencies. Stability away from Γ wasn't calculated. Intensities are areas, averaged over directions and for a mole of the formula as it's written. A relative one has the largest as 100, and is null where symmetry forbids the line. Brackets give the direction of the field that is absorbed. Only the main shares of the kinetic energy are given.", "The remaining notes are on the crystal's structure and ground state.", "In our tests on oxides, the gap in r²SCAN with a U missed measured ones by 0.5 eV on average, and was about as often too wide as too narrow.", "r²SCAN+U can choose the wrong magnetic order, or give one to a crystal that really has none."], "values": {"infrared_active_lines": 19, "strongest_line_cm-1": 367, "its_intensity_km_per_mol": 3210, "total_intensity_km_per_mol": 9623, "highest_polar_longitudinal_frequency_cm-1": 696, "lines": [{"frequency_cm-1": 154, "symmetry": "Eu (⊥ c)", "relative_intensity": 2, "raman_active": false, "kinetic_energy": "Zn 63%, V 15%"}, {"frequency_cm-1": 204, "symmetry": "Eg", "relative_intensity": null, "raman_active": true, "kinetic_energy": "Mg 70%, O 30%"}, {"frequency_cm-1": 204, "symmetry": "A2u (∥ c)", "relative_intensity": 0, "raman_active": false, "kinetic_energy": "Zn 72%, Mg 17%"}, {"frequency_cm-1": 220, "symmetry": "Eu (⊥ c)", "relative_intensity": 0, "raman_active": false, "kinetic_energy": "V 35%, Mg 30%, O 23%"}, {"frequency_cm-1": 265, "symmetry": "A2u (∥ c)", "relative_intensity": 3, "raman_active": false, "kinetic_energy": "V 63%, Mg 17%"}, {"frequency_cm-1": 278, "symmetry": "Eu (⊥ c)", "relative_intensity": 0, "raman_active": false, "kinetic_energy": "Mg 83%, O 17%"}, {"frequency_cm-1": 278, "symmetry": "B2u", "relative_intensity": null, "raman_active": false, "kinetic_energy": "Mg 84%, O 16%"}, {"frequency_cm-1": 311, "symmetry": "Eu (⊥ c)", "relative_intensity": 14, "raman_active": false, "kinetic_energy": "Mg 63%, O 21%"}, {"frequency_cm-1": 321, "symmetry": "A2u (∥ c)", "relative_intensity": 0, "raman_active": false, "kinetic_energy": "Mg 77%, O 23%"}, {"frequency_cm-1": 322, "symmetry": "A1g", "relative_intensity": null, "raman_active": true, "kinetic_energy": "Mg 72%, O 28%"}, {"frequency_cm-1": 332, "symmetry": "B1g", "relative_intensity": null, "raman_active": true, "kinetic_energy": "Mg 100%"}, {"frequency_cm-1": 365, "symmetry": "Eg", "relative_intensity": null, "raman_active": true, "kinetic_energy": "Mg 98%"}, {"frequency_cm-1": 367, "symmetry": "Eu (⊥ c)", "relative_intensity": 100, "raman_active": false, "kinetic_energy": "O 52%, Mg 45%", "motion": "stretches Mg–O"}, {"frequency_cm-1": 386, "symmetry": "A2u (∥ c)", "relative_intensity": 51, "raman_active": false, "kinetic_energy": "Mg 47%, O 44%", "motion": "stretches Mg–O"}, {"frequency_cm-1": 395, "symmetry": "Eu (⊥ c)", "relative_intensity": 34, "raman_active": false, "kinetic_energy": "Mg 89%", "motion": "stretches Mg–O"}, {"frequency_cm-1": 396, "symmetry": "Eg", "relative_intensity": null, "raman_active": true, "kinetic_energy": "O 69%, Mg 31%", "motion": "stretches Mg–O"}, {"frequency_cm-1": 396, "symmetry": "A2u (∥ c)", "relative_intensity": 30, "raman_active": false, "kinetic_energy": "Mg 80%, O 18%", "motion": "stretches Mg–O"}, {"frequency_cm-1": 408, "symmetry": "Eu (⊥ c)", "relative_intensity": 19, "raman_active": false, "kinetic_energy": "O 78%, Mg 21%", "motion": "stretches Mg–O"}, {"frequency_cm-1": 419, "symmetry": "B2u", "relative_intensity": null, "raman_active": false, "kinetic_energy": "O 95%", "motion": "stretches Mg–O"}, {"frequency_cm-1": 425, "symmetry": "Eu (⊥ c)", "relative_intensity": 0, "raman_active": false, "kinetic_energy": "O 84%, Mg 16%", "motion": "stretches Mg–O"}, {"frequency_cm-1": 433, "symmetry": "B2u", "relative_intensity": null, "raman_active": false, "kinetic_energy": "O 88%", "motion": "stretches Mg–O"}, {"frequency_cm-1": 455, "symmetry": "Eu (⊥ c)", "relative_intensity": 1, "raman_active": false, "kinetic_energy": "O 94%", "motion": "stretches Mg–O"}, {"frequency_cm-1": 458, "symmetry": "A2u (∥ c)", "relative_intensity": 11, "raman_active": false, "kinetic_energy": "O 85%"}, {"frequency_cm-1": 467, "symmetry": "A1g", "relative_intensity": null, "raman_active": true, "kinetic_energy": "O 96%"}, {"frequency_cm-1": 478, "symmetry": "Eg", "relative_intensity": null, "raman_active": true, "kinetic_energy": "O 99%", "motion": "stretches Mg–O"}, {"frequency_cm-1": 516, "symmetry": "Eu (⊥ c)", "relative_intensity": 1, "raman_active": false, "kinetic_energy": "O 95%"}, {"frequency_cm-1": 516, "symmetry": "A2u (∥ c)", "relative_intensity": 3, "raman_active": false, "kinetic_energy": "O 93%"}, {"frequency_cm-1": 538, "symmetry": "Eu (⊥ c)", "relative_intensity": 27, "raman_active": false, "kinetic_energy": "O 86%"}, {"frequency_cm-1": 569, "symmetry": "A2u (∥ c)", "relative_intensity": 0, "raman_active": false, "kinetic_energy": "O 80%"}, {"frequency_cm-1": 633, "symmetry": "A1g", "relative_intensity": null, "raman_active": true, "kinetic_energy": "O 76%, Mg 24%"}]}, "structure": {"cell": {"a": 4.234, "c": 8.466}, "sites": [["Mg", "1a", 0, 0, 0], ["Mg", "1b", 0, 0, 0.5], ["Mg", "4i", 0, 0.5, 0.2488], ["Zn", "1c", 0.5, 0.5, 0], ["V", "1d", 0.5, 0.5, 0.5], ["O", "2e", 0, 0.5, 0.5], ["O", "2f", 0, 0.5, 0], ["O", "2g", 0, 0, 0.2499], ["O", "2h", 0.5, 0.5, 0.2474]], "relaxed_in": "r²SCAN+U (U = 1 eV on V)", "starting_structure": "a calculated one from the Materials Project"}, "ground_state": {"method": "r²SCAN+U", "program": "dft", "energy_above_hull_meV_per_atom": 53, "magnetic_order": "antiferromagnetic"}, "notes_on_the_results": {"notes": ["The Born charges, as means over directions and each element's atoms, are 2.02 for Mg, 2.37 for Zn, 1.78 for V and −2.04 for O. A line's dipole needn't follow from the mean Born charges, since their principal values run from −2.67 to −1.61 for O."]}, "run_times": {"this_property": ["r²SCAN+U finite-difference Γ-point phonons with their ground state (32 atoms, 75 k-points, spin-polarised): 2.6 min on 16 vCPUs (AMD EPYC).", "r²SCAN+U single point with Berry-phase polarisation, 22 runs (32 atoms, 5×5×5 k-mesh, spin-polarised): 7 to 75 s each on 16 vCPUs, summing to 8.7 min.", "HSE06 single point (32 atoms, 3×3×3 k-mesh, spin-polarised): 27 s on 16 vCPUs (AMD EPYC).", "HSE06 DFPT permittivity and Born charges with their ground state (32 atoms, 3×3×3 k-mesh, further k-points of its own for the field's response, spin-polarised): 3.1 min on 32 vCPUs (AMD EPYC).", "Together these used 4.8 vCPU-hours."]}}